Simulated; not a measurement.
{"formula": "MgNiGeO4", "space_group": "Imma", "property": "phonon spectrum", "method": {"name": "harmonic phonons by finite displacements in r²SCAN+U", "program": "The DFT code for the forces and phonopy 4.13 for the interpolation, with our own scripts for the force constants and sums", "known_error": "In our tests of r²SCAN on magnetic insulators, mostly with a U, the highest optical frequency at Γ, without any longitudinal shift, was typically 1% from the measured one and at worst 35% (17 crystals), and the entropy, which lacks the spins' part, up to 22% too low (4)."}, "notes": ["The force constants are from frozen waves at 5 distinct wavevectors, on a superlattice that is at least 11 Å across.", "The LO–TO splitting is from Born charges and ε∞ found by perturbation theory with PBEsol+U, on the crystal as relaxed in PBEsol+U, with a U of 6.2 eV on Ni, so the longitudinal modes and the highest frequency are less sure than the rest.", "The optical frequencies at Γ are without the shift of the longitudinal modes.", "The sums over the modes are given whether or not the crystal survives to each temperature, and leave out anharmonicity, thermal expansion and the spins' part.", "An instability between the calculated wavevectors could be missed, as could a weak one to a uniform strain.", "The Debye temperature is that of a Debye spectrum with the same mean frequency, and can lie far from the usual one, which rests on the sound waves.", "The dispersion's lines are in the reciprocal axes of the conventional cell, and run from Γ up to the wave that doubles the primitive cell. A point with * is interpolated, which is least sure for the lowest branches, and can make a real mode imaginary. At ζ = 0 the longitudinal modes have their shift for that direction.", "Wavevectors q are in the reciprocal axes of the conventional cell.", "The remaining notes are on the crystal's structure and ground state.", "In our tests on oxides of divalent Mn or Ni, the gap in r²SCAN with a U was mostly too narrow, by up to 1.8 eV.", "r²SCAN+U can choose the wrong magnetic order, or give one to a crystal that really has none."], "structure": {"cell": {"a": 5.808, "b": 5.851, "c": 8.236}, "sites": [["Mg", "4a", 0, 0, 0], ["Ni", "4c", 0.25, 0.25, 0.25], ["Ge", "4e", 0, 0.25, 0.6227], ["O", "8h", 0, 0.0024, 0.749], ["O", "8i", 0.2488, 0.25, 0]], "relaxed_in": "r²SCAN+U (U = 2.4 eV on Ni)", "starting_structure": "a calculated one from the Alexandria database"}, "values": {"has_imaginary_modes": false, "highest_frequency_cm-1": 792, "optical_frequencies_at_gamma_cm-1": [179, 180, 199, 202, 211, 211, 212, 217, 247, 270, 294, 328, 332, 336, 343, 344, 351, 390, 390, 398, 420, 422, 425, 436, 449, 483, 505, 507, 508, 512, 516, 654, 657, 664, 670, 678, 685, 751, 768], "highest_longitudinal_frequency_at_gamma_cm-1": 785, "frequencies_at_zone_boundary_cm-1": {"q = (1/2, 0, 1/2)": [129, 129, 137, 137, 187, 192, 210, 212, 221, 228, 249, 266, 275, 293, 325, 330, 360, 365, 369, 376, 386, 398, 400, 409, 413, 424, 434, 462, 486, 488, 518, 518, 519, 531, 654, 656, 666, 675, 729, 731, 765, 781], "q = (0, 1/2, 1/2)": [129, 132, 141, 143, 174, 190, 190, 206, 213, 228, 240, 301, 316, 325, 333, 341, 351, 358, 367, 372, 377, 389, 396, 406, 418, 424, 426, 431, 487, 489, 514, 515, 517, 536, 658, 666, 676, 686, 700, 729, 764, 792], "q = (0, 0, 1)": [143, 157, 158, 181, 191, 206, 206, 214, 217, 228, 251, 279, 283, 289, 291, 326, 340, 341, 358, 396, 406, 418, 421, 421, 424, 436, 451, 457, 461, 477, 487, 515, 529, 530, 652, 658, 674, 689, 731, 736, 750, 783], "q = (1/2, 1/2, 0)": [149, 149, 168, 168, 193, 193, 210, 210, 235, 235, 240, 240, 315, 315, 337, 337, 340, 340, 347, 347, 412, 412, 419, 419, 421, 421, 456, 456, 467, 467, 512, 512, 522, 522, 660, 660, 673, 673, 740, 740, 764, 764]}, "dispersion_cm-1": {"(ζ, 0, 0)": {"ζ = 0": [0, 0, 0, 179, 180, 199, 204, 211, 211, 212, 217, 247, 270, 294, 328, 332, 336, 343, 344, 351, 390, 398, 413, 422, 425, 435, 449, 483, 497, 505, 507, 508, 512, 516, 654, 657, 664, 670, 685, 751, 768, 779], "ζ = 1/2*": [110, 125, 157, 184, 187, 200, 203, 206, 213, 222, 224, 259, 263, 314, 323, 352, 356, 361, 361, 365, 381, 392, 404, 406, 422, 436, 445, 460, 486, 492, 515, 515, 519, 524, 651, 659, 667, 673, 728, 746, 758, 777], "ζ = 1": [143, 157, 158, 181, 191, 206, 206, 214, 217, 228, 251, 279, 283, 289, 291, 326, 340, 341, 358, 396, 406, 418, 421, 421, 424, 436, 451, 457, 461, 477, 487, 515, 529, 530, 652, 658, 674, 689, 731, 736, 750, 783]}, "(0, ζ, 0)": {"ζ = 0": [0, 0, 0, 179, 180, 199, 202, 211, 211, 212, 217, 252, 270, 294, 328, 332, 336, 343, 344, 374, 390, 390, 398, 420, 422, 425, 436, 483, 505, 507, 508, 512, 513, 516, 657, 664, 670, 678, 685, 751, 768, 777], "ζ = 1/2*": [114, 126, 168, 177, 186, 188, 191, 196, 206, 220, 226, 280, 330, 332, 337, 340, 344, 355, 364, 368, 379, 384, 393, 413, 420, 421, 428, 444, 485, 490, 510, 513, 519, 538, 660, 663, 676, 688, 698, 750, 752, 786], "ζ = 1": [143, 157, 158, 181, 191, 206, 206, 214, 217, 228, 251, 279, 283, 289, 291, 326, 340, 341, 358, 396, 406, 418, 421, 421, 424, 436, 451, 457, 461, 477, 487, 515, 529, 530, 652, 658, 674, 689, 731, 736, 750, 783]}, "(0, 0, ζ)": {"ζ = 0": [0, 0, 0, 179, 180, 199, 202, 211, 211, 212, 220, 247, 270, 294, 328, 332, 336, 343, 344, 351, 390, 394, 420, 422, 425, 436, 449, 455, 497, 507, 508, 512, 516, 520, 654, 657, 670, 678, 685, 743, 768, 785], "ζ = 1/2*": [92, 93, 150, 178, 185, 195, 198, 199, 204, 215, 232, 254, 289, 292, 335, 337, 343, 366, 367, 370, 387, 388, 409, 413, 428, 436, 439, 440, 486, 497, 502, 516, 524, 526, 652, 660, 676, 686, 697, 737, 763, 786], "ζ = 1": [143, 157, 158, 181, 191, 206, 206, 214, 217, 228, 251, 279, 283, 289, 291, 326, 340, 341, 358, 396, 406, 418, 421, 421, 424, 436, 451, 457, 461, 477, 487, 515, 529, 530, 652, 658, 674, 689, 731, 736, 750, 783]}}, "density_of_states": {"bin_width_cm-1": 40, "percent_of_modes": [0, 0, 1, 4, 10, 9, 5, 3, 11, 9, 11, 5, 9, 4, 0, 0, 9, 2, 5, 3]}, "mean_frequency_cm-1": 406, "mean_frequency_by_element_cm-1": {"Mg": 353, "Ni": 237, "Ge": 298, "O": 488}, "debye_temperature_of_the_mean_frequency_K": 779, "widest_gap_cm-1": 111, "branch_groups": [{"branches": 34, "range_cm-1": [0, 540], "kinetic_energy_percent": {"O": 50, "Ni": 18, "Mg": 17, "Ge": 15}}, {"branches": 8, "range_cm-1": [651, 792], "kinetic_energy_percent": {"O": 88, "Ge": 11}}], "zero_point_energy_meV_per_atom": 75.5, "vibrational_free_energy_meV_per_atom": {"50 K": 75, "100 K": 75, "200 K": 69, "298 K": 57, "600 K": -15, "1000 K": -165}, "vibrational_entropy_J_per_K_mol_atoms": {"50 K": 0.4, "100 K": 2.4, "200 K": 8.8, "298 K": 15.2, "600 K": 29.7, "1000 K": 41.7}, "isochoric_heat_capacity_J_per_K_mol_atoms": {"50 K": 1.2, "100 K": 5.4, "200 K": 13.5, "298 K": 18.0, "600 K": 22.8, "1000 K": 24.1}, "isochoric_specific_heat_at_298_K_J_per_g_K": 0.575, "mean_on_site_force_constant_N_per_m": {"Mg": 196, "Ni": 224, "Ge": 528, "O": 252}, "rms_displacement_along_one_axis_at_298_K_Å": {"Mg": 0.066, "Ni": 0.061, "Ge": 0.054, "O": 0.067}, "rms_displacement_along_one_axis_at_0_K_Å": {"Mg": 0.047, "Ni": 0.037, "Ge": 0.033, "O": 0.051}, "rms_displacement_by_axis_at_298_K_Å": {"Mg": {"a": 0.068, "b": 0.063, "c": 0.068}, "Ni": {"a": 0.059, "b": 0.063, "c": 0.06}, "Ge": {"a": 0.053, "b": 0.054, "c": 0.054}, "O": {"a": 0.066, "b": 0.067, "c": 0.067}}}, "ground_state": {"method": "r²SCAN+U", "program": "dft", "energy_above_hull_meV_per_atom": 0, "magnetic_order": "antiferromagnetic"}, "notes_on_the_results": {"notes": ["The zone's boundary is listed only where a wave doubles the cell. The softest mode there has 43% of its kinetic energy on Ge, 38% on Ni and 19% on O. Ni moves furthest.", "The forces are those of its calculated antiferromagnetic order at 0 K."]}, "run_times": {"this_property": ["r²SCAN+U single point, 66 runs (spin-polarised): from 19 s (28 atoms, 64 k-points) to 99 s (56 atoms, 32 k-points) on 16 vCPUs, summing to 56 min.", "PBEsol+U single point (28 atoms, 36 k-points, spin-polarised): 19 s on 4 vCPUs (Intel Xeon).", "PBEsol+U single point (28 atoms, 150 k-points, spin-polarised): 11 s on 16 vCPUs (AMD EPYC).", "PBEsol+U relaxation (28 atoms, 36 k-points, spin-polarised, 5 steps): 9 s on 16 vCPUs (AMD EPYC).", "PBEsol+U single point with band energies, 2 runs (28 atoms, 150 k-points, spin-polarised): 11 s (bands at 4 k-points) and 24 s (bands at 72 k-points) on 16 vCPUs (AMD EPYC).", "PBEsol+U DFPT permittivity and Born charges with their ground state (28 atoms, 72 k-points, further k-points of its own for the field's response, spin-polarised): 74 s on 16 vCPUs (AMD EPYC).", "phonopy, phonon spectrum and thermal properties from given force constants (14 atoms): 6 s on 4 vCPUs (AMD EPYC).", "phonopy, phonon density of states from given force constants (14 atoms): 3 s on 4 vCPUs (AMD EPYC).", "phonopy, phonon dispersion from given force constants (14 atoms): 2 s on 4 vCPUs (AMD EPYC).", "Together these used 16 vCPU-hours."]}}